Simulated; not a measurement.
{"formula": "Cu2InAlS4", "space_group": "I-42m", "property": "point defect", "of": {"defect": "Cr on Cu's site"}, "method": {"name": "HSE06 supercell at one k-point, with the atoms held where r²SCAN left them after a search in PBEsol, and corrected for its size", "program": "VASP 6.6.1, with our DFT code for the band gap and the permittivities, and pydefect 0.10.1 for the correction", "known_error": "Twelve levels of V to Ni in five semiconductors, none an oxide or halide, lay 0.2 eV too near the valence band on average and up to 0.75."}, "notes": ["Charges from +3 to −1 were calculated, in a supercell of 48 atoms whose images lie 10.1 Å apart. There, at one mean-value k-point, away from Γ, VASP relaxed 23 defect structures with PBEsol, and then, with r²SCAN, the best at each charge that the defect held. A relaxation stops, often at its first step in the second functional, once it is predicted to gain under 4 meV more in the first or 8 meV in the second, and that gain is counted. One that runs out of steps may have up to 50 meV left. The size correction (after Kumagai and Oba) uses a static permittivity of 8.7 to 9.8 by axis.", "Where Cr has a partly filled d or f shell, its levels are less sure, since its structures and spins are r²SCAN's, and a hybrid too can misplace such a shell.", "Only the nearest neighbours are listed, so longer bonds may be left out.", "The remaining notes are on the crystal's structure and ground state.", "r²SCAN puts Cu's and Ag's filled d levels too high, so such a compound's gap is typically 0.6 to 1.1 eV too narrow, and can close."], "values": {"host_band_gap_eV": 1.76, "stable_charges": [1, 0], "transition_levels": [{"charges": "+1/0", "above_valence_band_eV": 0.94, "below_conduction_band_eV": 0.82}]}, "structure": {"cell": {"a": 5.416, "c": 10.739}, "sites": [["Cu", "4d", 0, 0.5, 0.25], ["In", "2a", 0, 0, 0], ["Al", "2b", 0, 0, 0.5], ["S", "8i", 0.2325, 0.2325, 0.3689]], "relaxed_in": "r²SCAN", "starting_structure": "a calculated one from the Alexandria database"}, "ground_state": {"method": "r²SCAN", "program": "our DFT code", "energy_above_hull_meV_per_atom": 4, "magnetic_order": "none"}, "notes_on_the_results": {"notes": ["VASP then ran HSE06 on three of the defect's structures and on the perfect cell, with the atoms held. Those are the states that were stable in r²SCAN or might become so, and the hybrid hasn't tested any other charge. The valence-band top is the perfect cell's highest level, moved by r²SCAN's step from its k-point to the true top, and the gap of 1.8 eV is HSE06's by our DFT code.", "As the Fermi level rises through the gap, the defect's charge goes from +1 to 0. (+1/0) lies 0.94 eV above the valence-band top and 0.82 eV below the conduction-band bottom. No negative state was found to be stable in the gap.", "Counting from the valence-band top, the study from r²SCAN's energies, in the same gap, has (+1/0) at 1.06 eV.", "At a charge of +1, with four unpaired electrons and 95% of the atoms' spin on one Cr, it has 4 S at 2.37 to 2.41 Å, where Cu had 4 S at 2.31 Å. At a charge of 0, with five unpaired electrons and 94% of the atoms' spin on one Cr, it has 4 S at 2.42 Å, where Cu had 4 S at 2.31 Å."]}, "run_times": {"this_property": ["Our DFT code, r²SCAN single point (8 atoms, 75 k-points): 8 s on 4 vCPUs (AMD EPYC).", "Our DFT code, HSE06 single point with band energies (8 atoms, 5×5×5 k-mesh, bands at 1 k-point): 44 s on 16 vCPUs (AMD EPYC).", "Our DFT code, r²SCAN single point with band energies (8 atoms, 147 k-points, bands at 4 k-points): 9 s on 4 vCPUs (AMD EPYC).", "Our DFT code, r²SCAN DFPT Γ-point phonons, permittivity and Born charges with their ground state (8 atoms, 147 k-points, 9×9×9 k-mesh for the density and further k-points of its own for the field's response): 49 s on 16 vCPUs (AMD EPYC).", "pydefect, finite-size charge corrections, 26 runs: 2 to 3 s each on 4 vCPUs, summing to 56 s.", "Its runs, timed or not, include those on the perfect crystal, and the semilocal search for the defect's structures."]}}